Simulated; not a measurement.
{"formula": "SrLaAuZn", "space_group": "P4mm", "property": "plasma frequency and Fermi velocity", "method": {"name": "r²SCAN", "program": "The DFT code and BoltzTraP2 26.3.1", "known_error": "In our tests on 28 metals, its plasma frequencies missed the measured ones by 13% in the median and were mostly too high, most of all in the magnets Fe and FeSn, at 1.7 and 2.6 times the measured."}, "notes": ["BoltzTraP2 interpolated the bands from 1105 irreducible k-points. The sums over the Fermi surface are at 300 K, without spin–orbit coupling. The plasma frequency is Drude's, unscreened. All electrons are taken to have one mean free path λ, which isn't calculated. Correlations that make electrons heavier are left out."], "structure": {"cell": {"a": 3.823, "c": 7.595}, "sites": [["Sr", "1a", 0, 0, 0], ["La", "1a", 0, 0, 0.4937], ["Au", "1b", 0.5, 0.5, 0.2742], ["Zn", "1b", 0.5, 0.5, 0.7231]], "relaxed_in": "r²SCAN", "starting_structure": "a calculated one from the Alexandria database"}, "values": {"plasma_frequency_eV": 3.61, "rms_fermi_velocity_1e5_m_per_s": 4.69, "resistivity_times_mean_free_path_1e-16_ohm_m2": 18.3, "lowest_plasma_frequency_eV": 2.39, "highest_plasma_frequency_eV": 4.08, "resistivity_times_mean_free_path_along_best_axis_1e-16_ohm_m2": 14.4, "resistivity_times_mean_free_path_along_worst_axis_1e-16_ohm_m2": 40.0}, "ground_state": {"method": "r²SCAN", "program": "dft", "energy_above_hull_meV_per_atom": 57, "magnetic_order": "none"}, "notes_on_the_results": {"notes": ["The plasma frequency is 4.08 eV in the ab plane and 2.39 along c, with a root mean square of 3.61. On their own k-mesh, these sums have 0.63 states per eV and atom at the Fermi level.", "The resistivity times λ is 14.4 × 10⁻¹⁶ Ω m² in the ab plane and 40.0 along c, with a harmonic mean of 18.3."]}, "run_times": {"this_property": ["r²SCAN single point with band energies, 6 runs (4 atoms, 384 k-points): from 11 s (bands at 75 k-points) to 23 s (bands at 320 k-points) on 4 vCPUs (AMD EPYC), summing to 1.9 min.", "r²SCAN single point with band energies (4 atoms, 384 k-points, bands at 1,105 k-points): 11 s on 16 vCPUs (AMD EPYC).", "BoltzTraP2, band interpolation and Boltzmann transport, 4 runs (4 atoms): from 5 s (4 bands, 75 irreducible k-points) to 15 s (5 bands, 440 irreducible k-points) on 4 vCPUs (Intel Xeon), summing to 40 s.", "Together these used 13 vCPU-minutes."]}}